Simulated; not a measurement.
{"material": "amorphous SiO₂/largely crystalline HfO₂ with an oxide layer of 50% Ga and 50% Lu", "family": "dipole layers between amorphous silica and largely crystalline hafnia", "design": {"dopant": "Ga", "codopant": "Lu", "share": 50}, "added_cations_1e14_per_cm2": {"Ga": 3.63, "Lu": 3.63}, "method": "Learned potentials made this structure. NEP89 quenched the two films, and PET-MAD relaxed them, and then, with every mass set to 25 u, melted the middle of the stack at 5000 K, held it at 3200 K for 4.5 ps, cooled it to 1400 K in 9 ps and then to 100 K, and relaxed it. r²SCAN at 500 eV (PAW, Γ point, dipole correction) then relaxed it for up to 12 steps, towards 0.12 eV/Å. Atoms tagged 0 stayed where the potentials put them, and those tagged 2 moved as one body. The undoped stacks' and crystalline oxides' values were calculated beforehand in the DFT code, with the same PAW files. A threshold shift is the vacuum step of a blank, which is the same stack with a layer of HfO₂, less this stack's.", "check_against_measurements": "This method missed its check: for six elements, differences between mean shifts were 0.32 V off, where 0.25 was allowed and predicting no change gives 0.44. That supports a large change's direction, and not its size. The other quantities are unchecked. No measured shift was compared for Ga. No measured shift was compared for Lu.", "limits": "There is no silicon channel, gate metal or fixed charge, and the layer was put at the interface by hand. The potentials have no explicit long-range electrostatics. PET-MAD's energies favour large dipoles more than r²SCAN's do, so it probably exaggerates differences between layers. The slab's free faces can set its gap. The melt's height is fixed by an assumed volume for each oxide, which the added thickness mostly repeats.", "note": "This is one small glass. Its step scatters from glass to glass by 0.6 to 1.2 V, depending on the layer, so only the mean of many is a prediction. A state's shares are as the DFT code divides it among the atoms, and another division would give other shares.", "zero_of_the_shifts": "The blank only adds HfO₂ to HfO₂, which should shift nothing, yet its vacuum step lies 0.26 ± 0.05 V from that of the stack with no layer, for an unknown cause. So the zero of these shifts is unsure by about that much, and those from the blank were mostly more negative than the measured ones.", "threshold_shift_of_all_cells_V": {"mean": 0.022, "standard_error": 0.071, "cells": 127, "mean_from_the_stack_with_no_layer": 0.288}, "r2SCAN": {"vacuum_step_hafnia_less_silica_eV": -1.714, "slab_gap_eV": 3.936, "highest_filled_state_shares": {"Si": 0.0, "O": 0.87, "Hf": 0.03, "Lu": 0.09, "Ga": 0.01}, "lowest_empty_state_shares": {"Si": 0.0, "O": 0.4, "Hf": 0.59, "Lu": 0.0, "Ga": 0.01}, "threshold_shift_V": 0.02, "largest_force_left_eV_per_angstrom": 0.072, "dopants": {"Ga": {"effective_coordination_number": 4.03, "oxygen_bond_angstrom": 1.873, "share_of_its_oxygens_on_Si": 0.25, "share_of_its_oxygens_on_Hf": 0.62}, "Lu": {"effective_coordination_number": 5.28, "oxygen_bond_angstrom": 2.202, "share_of_its_oxygens_on_Si": 0.31, "share_of_its_oxygens_on_Hf": 0.56}}, "Si_O_Si_bridges": 43, "oxygens_on_one_Si": 10, "O_O_bonds": 0}, "structure_from_the_learned_potentials": {"cell_angstrom": [10.5, 10.5, 29.0], "elements": "Si O O O O O Si O O O O O Si Si O Si O O O Si O O O Si O Si Si Si O O Si Si O Si Si Si O O O Si Si O Si O O Si O O O O O Si O Si O O O O Si O Si O Si O O O O O O O O O O O O O O O Hf Hf O O O O O Hf Hf Hf Hf O O O O O O O Hf O Hf Hf O Hf O Hf Hf O O O O O Hf O O O O O O Hf O O O Hf O O Hf Hf O Hf O O Hf O Hf Hf O Hf O O O O O O Hf Hf O Lu Lu Ga O Ga O O Lu Ga O O Lu O O O O O O Ga", "tags": "11011111001111111000010010000111011000100000100000101010101000101110011111122212122121211121221121222221222111211212211212111112221221221112221111111111111111111111", "positions_angstrom": [[9.938, 3.261, 11.413], [0.945, 4.24, 14.692], [5.498, 1.942, 7.84], [6.338, 9.051, 12.198], [9.541, 4.833, 11.183], [3.225, 8.157, 13.179], [3.563, 7.069, 12.082], [1.555, 1.593, 14.599], [8.62, 5.064, 6.74], [3.021, 6.167, 8.047], [3.144, 1.464, 12.272], [7.687, 6.996, 11.313], [6.315, 7.874, 11.106], [7.025, 3.246, 12.359], [3.848, 10.48, 18.559], [4.326, 10.375, 15.764], [6.993, 4.477, 11.285], [2.45, 4.68, 5.838], [6.457, 4.384, 8.069], [3.416, 8.642, 6.301], [3.221, 0.674, 7.48], [8.312, 5.784, 9.218], [1.993, 8.897, 7.097], [6.089, 3.212, 7.018], [3.742, 5.408, 19.953], [8.752, 9.887, 7.362], [2.376, 6.126, 6.532], [6.188, 8.374, 7.852], [5.011, 3.895, 6.014], [5.829, 9.866, 15.52], [2.215, 6.511, 9.455], [4.233, 2.223, 11.357], [9.232, 0.253, 6.063], [8.124, 5.532, 10.789], [0.919, 2.853, 15.468], [0.744, 7.982, 7.624], [3.233, 3.182, 7.833], [9.786, 8.64, 7.535], [0.957, 7.476, 9.132], [7.53, 5.58, 7.856], [8.826, 3.444, 6.642], [0.48, 1.343, 7.68], [0.002, 1.269, 6.121], [3.533, 9.895, 5.271], [8.703, 3.574, 18.146], [3.462, 3.5, 6.234], [7.404, 2.807, 6.17], [4.726, 8.61, 7.235], [8.807, 0.345, 8.682], [3.287, 2.171, 5.327], [3.631, 3.723, 11.195], [3.953, 1.818, 8.382], [8.634, 2.695, 12.269], [2.821, 0.724, 5.874], [2.73, 5.615, 12.638], [9.991, 2.781, 5.714], [4.024, 1.489, 9.926], [9.069, 2.975, 8.184], [2.215, 4.412, 11.518], [6.768, 6.92, 7.434], [9.789, 1.638, 8.741], [0.836, 6.633, 6.694], [3.039, 1.615, 13.88], [7.237, 9.408, 7.188], [5.79, 2.266, 11.843], [10.187, 2.135, 10.239], [9.885, 2.301, 15.611], [3.229, 7.18, 5.62], [1.272, 0.677, 5.36], [5.131, 6.871, 11.717], [6.812, 3.624, 13.906], [6.134, 8.346, 9.524], [3.953, 3.557, 18.052], [6.364, 5.363, 19.561], [1.377, 0.073, 17.799], [10.143, 5.389, 23.68], [2.086, 5.395, 23.719], [7.654, 3.647, 21.911], [10.138, 3.53, 19.619], [0.938, 0.14, 23.3], [0.617, 9.259, 14.935], [10.18, 3.639, 21.722], [2.087, 8.888, 23.719], [0.981, 3.471, 12.011], [4.888, 5.401, 23.661], [10.443, 0.231, 19.602], [3.518, 8.894, 22.184], [5.169, 3.725, 19.681], [6.523, 8.548, 14.142], [3.651, 8.472, 20.032], [4.889, 1.9, 23.662], [8.998, 9.124, 20.0], [10.18, 7.141, 21.723], [4.929, 7.146, 21.702], [1.105, 2.023, 19.506], [1.579, 7.079, 17.977], [8.771, 5.397, 22.207], [8.273, 7.85, 14.248], [8.77, 1.897, 22.207], [0.938, 7.142, 23.301], [7.656, 7.149, 21.911], [6.179, 0.149, 23.294], [4.888, 8.898, 23.658], [2.593, 8.845, 18.335], [0.94, 3.64, 23.302], [2.4, 0.141, 21.901], [4.928, 3.644, 21.706], [6.412, 2.184, 19.444], [1.635, 2.949, 16.931], [9.233, 0.639, 18.051], [6.18, 3.648, 23.294], [9.128, 5.398, 20.031], [6.275, 8.913, 19.884], [7.328, 5.399, 23.724], [3.865, 1.968, 20.066], [2.402, 3.644, 21.904], [10.143, 8.897, 23.679], [5.451, 0.294, 19.654], [1.456, 6.867, 15.025], [2.09, 1.89, 23.719], [1.013, 8.882, 19.679], [6.18, 7.148, 23.291], [1.065, 5.016, 19.218], [4.09, 1.312, 16.536], [5.292, 7.202, 19.614], [7.956, 5.576, 18.069], [9.103, 1.856, 20.198], [3.519, 1.893, 22.187], [7.33, 1.9, 23.729], [7.652, 0.15, 21.912], [2.764, 5.382, 18.09], [7.328, 8.9, 23.725], [3.518, 5.396, 22.187], [2.745, 1.728, 18.243], [2.4, 7.144, 21.9], [8.77, 8.899, 22.205], [8.926, 9.149, 16.548], [6.943, 2.343, 16.452], [3.571, 5.214, 16.066], [4.927, 0.147, 21.706], [10.148, 1.891, 23.675], [10.178, 0.137, 21.72], [0.147, 6.972, 19.564], [7.916, 9.003, 18.276], [6.298, 4.903, 16.805], [9.795, 7.449, 15.561], [10.334, 0.199, 16.18], [2.369, 5.358, 14.649], [6.738, 0.117, 18.116], [5.318, 6.452, 16.466], [3.293, 9.137, 16.231], [9.283, 7.184, 18.191], [5.023, 3.262, 15.961], [2.238, 8.509, 14.686], [6.698, 7.342, 17.841], [3.725, 3.01, 14.288], [8.232, 3.683, 15.492], [2.992, 7.338, 10.589], [5.428, 7.092, 14.82], [3.711, 0.196, 14.29], [8.856, 5.557, 16.233], [4.141, 6.997, 17.891], [1.731, 5.144, 10.164], [7.704, 1.816, 18.049]]}, "structure_after_r2SCAN": {"cell_angstrom": [10.5, 10.5, 29.0], "elements": "Si O O O O O Si O O O O O Si Si O Si O O O Si O O O Si O Si Si Si O O Si Si O Si Si Si O O O Si Si O Si O O Si O O O O O Si O Si O O O O Si O Si O Si O O O O O O O O O O O O O O O Hf Hf O O O O O Hf Hf Hf Hf O O O O O O O Hf O Hf Hf O Hf O Hf Hf O O O O O Hf O O O O O O Hf O O O Hf O O Hf Hf O Hf O O Hf O Hf Hf O Hf O O O O O O Hf Hf O Lu Lu Ga O Ga O O Lu Ga O O Lu O O O O O O Ga", "tags": "11011111001111111000010010000111011000100000100000101010101000101110011111122212122121211121221121222221222111211212211212111112221221221112221111111111111111111111", "positions_angstrom": [[10.084, 3.244, 11.401], [1.516, 4.096, 14.636], [5.498, 1.942, 7.84], [6.55, 8.982, 12.165], [9.679, 4.805, 11.137], [3.653, 8.062, 13.123], [3.788, 6.992, 11.978], [2.072, 1.428, 14.748], [8.62, 5.064, 6.74], [3.021, 6.167, 8.047], [3.367, 1.35, 12.289], [7.866, 6.983, 11.288], [6.483, 7.841, 11.043], [7.179, 3.196, 12.375], [4.494, 10.326, 18.469], [4.883, 10.241, 15.676], [7.147, 4.456, 11.35], [2.45, 4.68, 5.838], [6.457, 4.384, 8.069], [3.416, 8.642, 6.301], [3.221, 0.674, 7.48], [8.342, 5.739, 9.205], [1.993, 8.897, 7.097], [6.089, 3.212, 7.018], [4.426, 5.232, 19.883], [8.752, 9.887, 7.362], [2.376, 6.126, 6.532], [6.188, 8.374, 7.852], [5.011, 3.895, 6.014], [6.388, 9.757, 15.413], [2.252, 6.516, 9.462], [4.391, 2.15, 11.336], [9.232, 0.253, 6.063], [8.252, 5.501, 10.78], [1.455, 2.774, 15.514], [0.744, 7.982, 7.624], [3.233, 3.182, 7.833], [9.786, 8.64, 7.535], [0.98, 7.463, 9.135], [7.53, 5.58, 7.856], [8.826, 3.444, 6.642], [0.48, 1.343, 7.68], [0.002, 1.269, 6.121], [3.533, 9.895, 5.271], [9.326, 3.417, 18.076], [3.462, 3.5, 6.234], [7.404, 2.807, 6.17], [4.726, 8.61, 7.235], [8.807, 0.345, 8.682], [3.287, 2.171, 5.327], [3.754, 3.632, 11.166], [3.953, 1.818, 8.382], [8.814, 2.697, 12.329], [2.821, 0.724, 5.874], [2.986, 5.558, 12.573], [9.991, 2.781, 5.714], [4.103, 1.436, 9.911], [9.069, 2.975, 8.184], [2.37, 4.37, 11.5], [6.768, 6.92, 7.434], [9.789, 1.638, 8.741], [0.836, 6.633, 6.694], [3.483, 1.465, 13.896], [7.237, 9.408, 7.188], [5.964, 2.223, 11.802], [10.245, 2.119, 10.224], [10.419, 2.235, 15.612], [3.229, 7.18, 5.62], [1.272, 0.677, 5.36], [5.317, 6.766, 11.506], [7.006, 3.508, 13.946], [6.23, 8.376, 9.506], [4.597, 3.386, 17.977], [7.034, 5.174, 19.459], [2.008, -0.079, 17.724], [10.856, 5.209, 23.598], [2.798, 5.215, 23.637], [8.367, 3.467, 21.829], [10.799, 3.362, 19.529], [1.65, -0.04, 23.218], [1.156, 9.126, 14.829], [10.893, 3.459, 21.64], [2.8, 8.709, 23.637], [1.12, 3.44, 11.991], [5.6, 5.221, 23.579], [11.099, 0.066, 19.515], [4.231, 8.714, 22.102], [5.842, 3.542, 19.59], [7.025, 8.428, 14.036], [4.354, 8.318, 19.951], [5.602, 1.72, 23.58], [9.68, 8.945, 19.91], [10.892, 6.961, 21.641], [5.641, 6.966, 21.62], [1.77, 1.851, 19.458], [2.25, 6.909, 17.962], [9.484, 5.217, 22.125], [8.806, 7.785, 14.098], [9.483, 1.717, 22.125], [1.651, 6.962, 23.219], [8.369, 6.969, 21.829], [6.892, -0.031, 23.212], [5.6, 8.718, 23.576], [3.24, 8.685, 18.283], [1.652, 3.461, 23.22], [3.112, -0.039, 21.819], [5.64, 3.464, 21.624], [7.075, 1.996, 19.353], [2.196, 2.917, 16.963], [9.88, 0.509, 17.976], [6.893, 3.468, 23.212], [9.801, 5.225, 19.956], [6.96, 8.731, 19.797], [8.04, 5.219, 23.642], [4.541, 1.796, 19.985], [3.115, 3.464, 21.822], [10.856, 8.717, 23.597], [6.111, 0.1, 19.552], [2.027, 6.735, 15.081], [2.802, 1.71, 23.637], [1.69, 8.729, 19.624], [6.893, 6.969, 23.209], [1.728, 4.852, 19.188], [4.652, 1.173, 16.442], [5.965, 7.016, 19.524], [8.608, 5.402, 17.966], [9.785, 1.688, 20.123], [4.232, 1.714, 22.105], [8.043, 1.72, 23.647], [8.365, -0.03, 21.83], [3.401, 5.193, 18.043], [8.04, 8.72, 23.643], [4.231, 5.216, 22.105], [3.384, 1.58, 18.192], [3.112, 6.964, 21.818], [9.483, 8.72, 22.123], [9.537, 9.0, 16.472], [7.549, 2.183, 16.349], [4.179, 5.054, 15.985], [5.64, -0.033, 21.624], [10.86, 1.711, 23.593], [10.891, -0.043, 21.638], [0.8, 6.811, 19.483], [8.556, 8.815, 18.207], [6.922, 4.74, 16.696], [10.326, 7.327, 15.42], [10.942, 0.086, 16.096], [2.914, 5.237, 14.634], [7.387, -0.065, 18.012], [5.919, 6.272, 16.371], [3.88, 8.993, 16.168], [9.934, 7.0, 18.101], [5.603, 3.113, 15.83], [2.779, 8.379, 14.676], [7.345, 7.169, 17.755], [4.187, 2.862, 14.236], [8.73, 3.562, 15.324], [3.067, 7.341, 10.573], [5.978, 6.961, 14.739], [4.226, 0.059, 14.216], [9.431, 5.407, 16.092], [4.794, 6.811, 17.817], [1.847, 5.124, 10.178], [8.341, 1.654, 17.926]]}, "run_times": ["melt and quench of 2 cells with the learned potential PET-MAD, 64 runs (164 atoms): 2,019 to 6,539 s each on 4 vCPUs (AMD EPYC, Intel Xeon).", "r²SCAN relaxation, 128 runs (164 atoms): 152 to 1,283 s each on 16 vCPUs (AMD EPYC, Intel Xeon).", "HSE06 single point, 3 runs (164 atoms): 629 to 732 s each on 16 vCPUs (AMD EPYC)."]}